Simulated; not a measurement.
{"series": "Capture at the (+2/+1) level of defects on a site of Si in SiGe, ordered as zinc blende (the real alloy is random)", "what_changes": "the atom that is put in", "about": "These values are gathered from the members' own records, and the series may have further members that aren't given here. A pair of members is compared in the methods that have both. The methods disagree on it if two put it in opposite orders, each by more than any stated margin, and it's otherwise too close to tell if one is within that margin. Signs are counted likewise. A percentage is null where the mean size is within the margin. Agreement between methods doesn't show that they're right.", "quantities": [{"quantity": "the level above the valence band, in eV", "methods_and_checks": ["DFT, in supercells of 120 to 224 sites, with the screened hybrid HSE06, r²SCAN with 1/ε∞ of exact exchange (DD-r²SCAN), the middle-range hybrid HISS and plain r²SCAN. Each has its own band edges and its own curves, along the line between the two charges' minima. A small v is a vacancy. HSE06's levels passed their lab check, missing 55 measured ones, mostly in Si, Ge and GaN, by 0.13 eV on average (10% of the gap), while HISS's and r²SCAN's failed it. HSE06's differences within a host missed by 0.14 eV, nearly their own mean size, its only three in oxides were about 0.4 eV too shallow, and no gate oxide or silicon nitride was checked."], "members": [{"member": "S_Si", "HSE06": 0.42, "DD-r²SCAN": 0.34, "HISS": 0.65, "r²SCAN": 0.14}, {"member": "Se_Si", "HSE06": 0.43, "DD-r²SCAN": 0.35, "HISS": 0.65, "r²SCAN": 0.15}], "agreement": {"margin": 0.03, "all methods": {"on_each_member's_sign": {"agree": 2, "disagree": 0}, "on_each_pair's_order": {"agree": 0, "disagree": 0, "too_close_to_tell": 1}}, "DD-r²SCAN against HSE06": {"on_each_member's_sign": {"agree": 2, "disagree": 0}, "on_each_pair's_order": {"agree": 0, "disagree": 0, "too_close_to_tell": 1}, "mean_difference": -0.08, "mean_absolute_difference_as_percent_of_the_mean_size": 18.8, "mean_absolute_difference_in_changes_between_members_as_percent_of_their_mean_size": null}, "HISS against HSE06": {"on_each_member's_sign": {"agree": 2, "disagree": 0}, "on_each_pair's_order": {"agree": 0, "disagree": 0, "too_close_to_tell": 1}, "mean_difference": 0.225, "mean_absolute_difference_as_percent_of_the_mean_size": 52.9, "mean_absolute_difference_in_changes_between_members_as_percent_of_their_mean_size": null}, "r²SCAN against HSE06": {"on_each_member's_sign": {"agree": 2, "disagree": 0}, "on_each_pair's_order": {"agree": 0, "disagree": 0, "too_close_to_tell": 1}, "mean_difference": -0.28, "mean_absolute_difference_as_percent_of_the_mean_size": 65.9, "mean_absolute_difference_in_changes_between_members_as_percent_of_their_mean_size": null}}}, {"quantity": "the mean of the two charges' relaxation energies, in eV", "methods_and_checks": ["DFT, in supercells of 120 to 224 sites, with the screened hybrid HSE06, r²SCAN with 1/ε∞ of exact exchange (DD-r²SCAN), the middle-range hybrid HISS and plain r²SCAN. Each has its own band edges and its own curves, along the line between the two charges' minima. A small v is a vacancy. These missed their lab check: 20 in HSE06, mostly in GaN, were too large by 0.17 eV on average (53% of their mean), as an offset and not a factor, though changes within a host were good to 28%."], "members": [{"member": "S_Si", "HSE06": 0.03, "DD-r²SCAN": 0.03, "HISS": 0.03, "r²SCAN": 0.03}, {"member": "Se_Si", "HSE06": 0.03, "DD-r²SCAN": 0.03, "HISS": 0.03, "r²SCAN": 0.03}], "agreement": {"margin": 0.03, "all methods": {"on_each_member's_sign": {"agree": 0, "disagree": 0, "too_close_to_tell": 2}, "on_each_pair's_order": {"agree": 0, "disagree": 0, "too_close_to_tell": 1}}, "DD-r²SCAN against HSE06": {"on_each_member's_sign": {"agree": 0, "disagree": 0, "too_close_to_tell": 2}, "on_each_pair's_order": {"agree": 0, "disagree": 0, "too_close_to_tell": 1}, "mean_difference": 0.0, "mean_absolute_difference_as_percent_of_the_mean_size": null, "mean_absolute_difference_in_changes_between_members_as_percent_of_their_mean_size": null}, "HISS against HSE06": {"on_each_member's_sign": {"agree": 0, "disagree": 0, "too_close_to_tell": 2}, "on_each_pair's_order": {"agree": 0, "disagree": 0, "too_close_to_tell": 1}, "mean_difference": 0.0, "mean_absolute_difference_as_percent_of_the_mean_size": null, "mean_absolute_difference_in_changes_between_members_as_percent_of_their_mean_size": null}, "r²SCAN against HSE06": {"on_each_member's_sign": {"agree": 0, "disagree": 0, "too_close_to_tell": 2}, "on_each_pair's_order": {"agree": 0, "disagree": 0, "too_close_to_tell": 1}, "mean_difference": 0.0, "mean_absolute_difference_as_percent_of_the_mean_size": null, "mean_absolute_difference_in_changes_between_members_as_percent_of_their_mean_size": null}}}, {"quantity": "the classical barrier to capturing a hole, in eV, where the level is in the gap and the curves give one under 2.5", "methods_and_checks": ["DFT, in supercells of 120 to 224 sites, with the screened hybrid HSE06, r²SCAN with 1/ε∞ of exact exchange (DD-r²SCAN), the middle-range hybrid HISS and plain r²SCAN. Each has its own band edges and its own curves, along the line between the two charges' minima. A small v is a vacancy. These missed their lab check: half of 16 in HSE06 were 0.12 to 2.3 eV where the measured activation energy is under 0.09, so a high one doesn't show that the real capture is slow."], "members": [{"member": "S_Si"}, {"member": "Se_Si"}]}]}